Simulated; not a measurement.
{"formula": "EuCl3", "space_group": "P2_1/m", "property": "Bader charges", "method": {"name": "r²SCAN+rVV10, with Bader's analysis of the density", "program": "our DFT code", "known_error": "In our tests on over 100 crystals, our DFT code's and VASP's mean charges of an element differed by 0.01 e in the median, and by about 0.3 e at most, in perchlorates, where our DFT code's match a calculation with all the electrons."}, "notes": ["Sites are numbered by element in the order of the structure's list, and are given only where an element's atoms differ by 0.05 e or more.", "A Bader charge is not an oxidation state: in a salt it's usually smaller, and in an alloy it also counts how the atoms share the space.", "Our own script averages the atoms' charges, and gives any maximum of the density on a bond between two like atoms of a non-metal or metalloid to those atoms.", "The remaining notes are on the crystal's structure and ground state.", "r²SCAN puts Eu's filled 4f levels too high, which narrows the gap of a compound of divalent Eu or closes it, and its volume can be 5% too small. It also binds trivalent Eu too weakly, by about 0.6 eV for each Eu atom beyond its usual error, in our test against measurement.", "Beside the open 4f shell of trivalent Ce, Eu or Yb, the gap in r²SCAN+rVV10 usually opens at the 4f levels, and was 4 to 8 times too narrow in our tests on five oxides.", "r²SCAN+rVV10 can choose the wrong magnetic order, or give one to a crystal that really has none."], "caution": "The crystal's structure or ground state is in some doubt; see the notes after the results.", "values": {"mean_charges_e": {"Eu": 1.99, "Cl": -0.66}, "charges_of_unlike_sites_e": {"Cl1": -0.69, "Cl2": -0.68, "Cl3": -0.63}, "mean_basin_volumes_Å3": {"Eu": 16.5, "Cl": 26.4}}, "structure": {"cell": {"a": 7.279, "b": 4.193, "c": 7.412, "beta": 119.69}, "sites": [["Eu", "2e", 0.1658, 0.25, 0.3297], ["Cl", "2e", 0.1155, 0.25, 0.9136], ["Cl", "2e", 0.579, 0.25, 0.6988], ["Cl", "2e", 0.8055, 0.25, 0.3939]], "relaxed_in": "r²SCAN+rVV10", "starting_structure": "a calculated one from the Materials Project"}, "ground_state": {"method": "r²SCAN+rVV10", "program": "our DFT code", "energy_above_hull_meV_per_atom": 31, "magnetic_order": "ferromagnetic"}, "notes_on_the_results": {"notes": ["The basins leave out 3% of the cell, where the density is under 0.001 electrons per bohr³.", "The remaining notes are on the crystal's structure and ground state.", "Its Eu has a moment of about 6 μB, which marks it as trivalent, or nearly so. The real trivalent ion has no moment in its ground state, since its orbital moment, which is left out here, cancels its spin. r²SCAN+rVV10 also puts its one empty majority-spin 4f level at or just above the Fermi level, which closes any real gap or makes it far too narrow."]}, "run_times": {"this_property": ["Our DFT code, r²SCAN+rVV10 single point with Bader charges (8 atoms, 480 k-points, spin-polarised): 50 s on 16 vCPUs (AMD EPYC)."]}}